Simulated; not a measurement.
{"material": "amorphous Ta₀.₆Ga₀.₄O₂.₁ on Si", "family": "amorphous insulators on silicon, germanium and other cubic channels", "design": {"channel": "Si", "host": "Ta", "guest": "Ga", "share": 0.4, "nitrogen": 0}, "what": "one cell of amorphous Ta₀.₆Ga₀.₄O₂.₁", "formula": "Ga14Ta20O71", "method": "Quenched from the melt with the learned potential PET-MAD, which also gave the vibrations, and relaxed with its cell in r²SCAN (our DFT code). The gap with vibrations is from one snapshot, so its difference from the gap at rest is noisy. A gap is at Γ. It passes over one filled level for every 20 anions, and up to as many empty ones that are spread over fewer than ten atoms. The optical permittivity is from r²SCAN in VASP.", "check_against_measurements": {"summary": "This method failed its check, against internal photoemission from one group on 12 channels and photoemission from seven groups on silicon. Between channels, a change in the insulator's conduction edge over the channel's valence edge was 0.68 eV off (root mean square), where 0.5 was allowed and predicting no change gives 0.70. A change of insulator was 0.69 eV off for electrons, against 0.64, and 0.87 for holes, against 0.92. Without silica, both were about twice as far off as predicting no change. Against internal photoemission, the conduction edges of insulators other than silica lay 0.5 eV too low on silicon, on average, and 0.5 eV too high on germanium. Barriers for holes were 0.7 eV too high on average, and Al₂O₃'s and HfO₂'s on silicon 0.9 to 2.3 eV too high. Nine of the alloy channels weren't compared, SiGe among them. The channel's gap, which the barrier for electrons subtracts, is unchecked, as are the density, the permittivity and the bonds.", "properties": {}}, "caveats": ["By our own rule, a cell is partly crystallised if its cations' strongest Bragg peak is over half a perfect crystal's. Glassy ones have 0.15 to 0.4 of it, and some lie between.", "The hybrid's gaps of these glasses can miss those of real films by about 2 eV either way. Silica's is 9.9 eV against a measured 8.9 (Afanas'ev and Stesmans, 2000)."], "quench_ps": 13.8, "partly_crystallised": false, "density_g_cm3": 5.651, "optical_permittivity_zz": 3.272, "gap_ev": {"r2scan": 3.931, "hse06": 5.044, "dielectric_dependent_pbe0": 6.344, "dielectric_dependent_pbe0_with_vibrations": 6.209}, "cations": {"Ga": {"anions_around": 4.286, "median_bond_angstrom": 1.865}, "Ta": {"anions_around": 5.45, "median_bond_angstrom": 1.951}}, "largest_force_left_ev_angstrom": 0.055, "structure_from_learned_potential": {"lattice_angstrom": [[11.893, 0.0, 0.0], [0.0, 11.893, 0.0], [0.0, 0.0, 11.893]], "sites_fractional": [["O", 0.5282, 0.0427, 0.5627], ["O", 0.4421, 0.1765, 0.1393], ["O", 0.6565, 0.5696, 0.624], ["O", 0.2356, 0.2102, 0.4864], ["O", 0.8039, 0.6445, 0.4696], ["O", 0.7435, 0.7864, 0.6374], ["O", 0.9416, 0.0956, 0.9028], ["O", 0.1052, 0.789, 0.1891], ["Ta", 0.9723, 0.7916, 0.1082], ["O", 0.4064, 0.6936, 0.2575], ["Ta", 0.3888, 0.7146, 0.8962], ["O", 0.4313, 0.0737, 0.3809], ["O", 0.6958, 0.7834, 0.8665], ["Ta", 0.3623, 0.6075, 0.1403], ["Ta", 0.5865, 0.4164, 0.2077], ["O", 0.5723, 0.8667, 0.2977], ["Ga", 0.4, 0.0478, 0.0502], ["O", 0.3056, 0.4504, 0.3899], ["O", 0.485, 0.8391, 0.928], ["O", 0.6797, 0.8056, 0.0964], ["Ga", 0.2027, 0.3419, 0.3929], ["Ga", 0.0473, 0.9056, 0.6254], ["Ta", 0.385, 0.1557, 0.5308], ["O", 0.8997, 0.934, 0.116], ["O", 0.8501, 0.2711, 0.296], ["O", 0.3671, 0.7387, 0.6317], ["Ta", 0.1068, 0.4049, 0.6627], ["O", 0.5644, 0.3231, 0.0663], ["O", 0.4015, 0.2188, 0.6732], ["O", 0.9899, 0.8995, 0.7721], ["Ga", 0.9982, 0.2575, 0.2495], ["O", 0.0883, 0.3678, 0.4993], ["O", 0.4625, 0.2751, 0.4657], ["O", 0.858, 0.5115, 0.9774], ["Ta", 0.9614, 0.5697, 0.8776], ["O", 0.5342, 0.6614, 0.78], ["Ga", 0.0881, 0.8167, 0.8675], ["O", 0.0814, 0.5028, 0.9787], ["O", 0.9474, 0.8486, 0.5246], ["Ga", 0.657, 0.973, 0.6368], ["O", 0.4369, 0.4619, 0.618], ["O", 0.999, 0.4648, 0.7624], ["O", 0.1632, 0.81, 0.6214], ["Ta", 0.6078, 0.1623, 0.1406], ["Ta", 0.0495, 0.1884, 0.5249], ["Ga", 0.3868, 0.3592, 0.7291], ["Ga", 0.4704, 0.6109, 0.6465], ["O", 0.29, 0.7242, 0.0394], ["O", 0.7661, 0.9757, 0.9356], ["O", 0.4356, 0.3681, 0.8753], ["Ta", 0.134, 0.4344, 0.1107], ["O", 0.0938, 0.8888, 0.0015], ["Ta", 0.8114, 0.8061, 0.4773], ["Ta", 0.4168, 0.8945, 0.6096], ["O", 0.8335, 0.6154, 0.7838], ["O", 0.8209, 0.832, 0.3219], ["O", 0.6912, 0.9192, 0.4885], ["O", 0.0655, 0.0453, 0.5765], ["O", 0.5142, 0.6356, 0.4919], ["O", 0.6345, 0.0568, 0.248], ["O", 0.9683, 0.7229, 0.9614], ["O", 0.1646, 0.5602, 0.6123], ["Ta", 0.7698, 0.2579, 0.426], ["Ga", 0.4337, 0.4242, 0.4611], ["O", 0.3171, 0.9535, 0.1257], ["O", 0.0835, 0.674, 0.7966], ["O", 0.1424, 0.3308, 0.2481], ["O", 0.6419, 0.666, 0.3287], ["O", 0.9846, 0.1697, 0.1226], ["O", 0.3291, 0.6039, 0.7912], ["Ga", 0.6969, 0.7877, 0.2456], ["Ta", 0.5692, 0.0063, 0.3928], ["O", 0.0573, 0.2555, 0.6754], ["O", 0.2126, 0.5542, 0.1709], ["O", 0.4529, 0.6129, 0.0053], ["O", 0.5415, 0.8929, 0.7074], ["O", 0.2564, 0.8006, 0.8374], ["O", 0.8863, 0.2205, 0.5223], ["Ta", 0.213, 0.681, 0.696], ["O", 0.2363, 0.3841, 0.7401], ["O", 0.4355, 0.465, 0.1631], ["Ta", 0.4025, 0.2953, 0.0075], ["O", 0.2568, 0.3508, 0.0461], ["Ta", 0.6995, 0.6837, 0.7437], ["O", 0.4582, 0.8646, 0.4617], ["O", 0.6755, 0.1348, 0.4364], ["O", 0.7507, 0.1633, 0.0673], ["O", 0.3673, 0.1577, 0.9434], ["O", 0.6315, 0.2757, 0.2638], ["Ta", 0.6366, 0.8864, 0.9737], ["Ga", 0.5007, 0.7406, 0.3712], ["Ta", 0.8858, 0.08, 0.0456], ["Ga", 0.2139, 0.8533, 0.093], ["O", 0.5589, 0.0271, 0.0315], ["Ga", 0.8614, 0.5201, 0.1298], ["O", 0.8903, 0.6694, 0.1668], ["O", 0.7799, 0.0329, 0.6943], ["O", 0.0453, 0.1723, 0.3687], ["O", 0.5531, 0.4681, 0.3605], ["O", 0.3159, 0.0103, 0.6051], ["Ga", 0.8673, 0.9958, 0.809], ["O", 0.9777, 0.4229, 0.1657], ["Ta", 0.6686, 0.5594, 0.4634], ["O", 0.7299, 0.4103, 0.4657], ["O", 0.7171, 0.4909, 0.1784]]}, "structure_after_r2scan": {"lattice_angstrom": [[11.501, 0.22, 0.086], [0.22, 12.131, -0.13], [0.086, -0.13, 12.077]], "sites_fractional": [["O", 0.5471, 0.0624, 0.5562], ["O", 0.4397, 0.1777, 0.1379], ["O", 0.6564, 0.5742, 0.6204], ["O", 0.2383, 0.2145, 0.4856], ["O", 0.8103, 0.6488, 0.4722], ["O", 0.739, 0.7856, 0.6407], ["O", 0.9316, 0.0912, 0.8967], ["O", 0.1028, 0.7961, 0.1904], ["Ta", 0.9656, 0.8023, 0.1155], ["O", 0.4167, 0.7035, 0.2464], ["Ta", 0.3903, 0.7151, 0.894], ["O", 0.4465, 0.0655, 0.3812], ["O", 0.6893, 0.7844, 0.8664], ["Ta", 0.3636, 0.6187, 0.1356], ["Ta", 0.5852, 0.4163, 0.2082], ["O", 0.5895, 0.8635, 0.3303], ["Ga", 0.3958, 0.0555, 0.0473], ["O", 0.3035, 0.4487, 0.3929], ["O", 0.4798, 0.84, 0.931], ["O", 0.6587, 0.8113, 0.1112], ["Ga", 0.1994, 0.345, 0.3937], ["Ga", 0.0525, 0.9082, 0.6349], ["Ta", 0.3992, 0.1513, 0.5297], ["O", 0.8978, 0.9438, 0.1376], ["O", 0.874, 0.2712, 0.2841], ["O", 0.3561, 0.7014, 0.626], ["Ta", 0.1016, 0.4005, 0.6589], ["O", 0.5636, 0.32, 0.0683], ["O", 0.4114, 0.2188, 0.6685], ["O", 0.9861, 0.8984, 0.7755], ["Ga", 0.0246, 0.2247, 0.2477], ["O", 0.0799, 0.368, 0.4981], ["O", 0.4674, 0.2696, 0.4577], ["O", 0.8515, 0.53, 0.9792], ["Ta", 0.9669, 0.5712, 0.8821], ["O", 0.5248, 0.6622, 0.779], ["Ga", 0.0815, 0.8161, 0.8749], ["O", 0.0865, 0.5034, 0.9796], ["O", 0.9641, 0.8341, 0.5373], ["Ga", 0.6289, 0.9596, 0.6426], ["O", 0.4466, 0.4572, 0.6138], ["O", 0.998, 0.46, 0.7706], ["O", 0.1875, 0.8233, 0.6343], ["Ta", 0.6089, 0.1611, 0.1436], ["Ta", 0.0651, 0.1808, 0.5224], ["Ga", 0.3964, 0.3581, 0.7236], ["Ga", 0.4843, 0.6039, 0.6363], ["O", 0.2873, 0.7341, 0.04], ["O", 0.7819, 0.9521, 0.9579], ["O", 0.4384, 0.3644, 0.8693], ["Ta", 0.1312, 0.4469, 0.1186], ["O", 0.0797, 0.899, 0.005], ["Ta", 0.8211, 0.8068, 0.4879], ["Ta", 0.3548, 0.8698, 0.5911], ["O", 0.8347, 0.617, 0.7853], ["O", 0.8306, 0.8326, 0.3366], ["O", 0.7051, 0.9281, 0.503], ["O", 0.0592, 0.0425, 0.5792], ["O", 0.521, 0.6416, 0.4846], ["O", 0.6417, 0.0505, 0.2401], ["O", 0.9749, 0.7228, 0.9749], ["O", 0.1509, 0.5571, 0.6166], ["Ta", 0.786, 0.2659, 0.4101], ["Ga", 0.4367, 0.4157, 0.4597], ["O", 0.3064, 0.9678, 0.1194], ["O", 0.0682, 0.6803, 0.7943], ["O", 0.1383, 0.3316, 0.2474], ["O", 0.6506, 0.6575, 0.3221], ["O", 0.0048, 0.1581, 0.1133], ["O", 0.3102, 0.5964, 0.8054], ["Ga", 0.7145, 0.7762, 0.2501], ["Ta", 0.5973, 0.016, 0.3944], ["O", 0.0627, 0.2516, 0.6699], ["O", 0.2124, 0.564, 0.1725], ["O", 0.4541, 0.6146, 0.9993], ["O", 0.498, 0.8758, 0.6641], ["O", 0.2503, 0.7977, 0.8408], ["O", 0.8982, 0.2266, 0.5101], ["Ta", 0.2114, 0.6661, 0.7026], ["O", 0.2397, 0.3827, 0.7257], ["O", 0.4389, 0.4779, 0.1618], ["Ta", 0.4058, 0.296, 0.0006], ["O", 0.2619, 0.3569, 0.0514], ["Ta", 0.6983, 0.6851, 0.745], ["O", 0.3891, 0.8375, 0.4473], ["O", 0.7016, 0.1392, 0.4192], ["O", 0.7565, 0.1589, 0.0669], ["O", 0.3674, 0.1605, 0.9408], ["O", 0.6395, 0.2737, 0.2587], ["Ta", 0.634, 0.884, 0.9838], ["Ga", 0.4969, 0.7449, 0.3709], ["Ta", 0.895, 0.0743, 0.0435], ["Ga", 0.2088, 0.8634, 0.0926], ["O", 0.5602, 0.0286, 0.0276], ["Ga", 0.8504, 0.5458, 0.128], ["O", 0.8569, 0.6953, 0.1693], ["O", 0.7292, 0.0147, 0.7368], ["O", 0.0636, 0.1491, 0.3678], ["O", 0.5542, 0.4647, 0.3607], ["O", 0.3113, 0.018, 0.5824], ["Ga", 0.8518, 0.9853, 0.818], ["O", 0.9789, 0.4712, 0.1746], ["Ta", 0.6769, 0.5646, 0.4555], ["O", 0.7449, 0.4176, 0.4522], ["O", 0.713, 0.4905, 0.1738]]}, "run_times": ["r²SCAN and HSE06 on the channel's crystal in our DFT code (8 atoms): 26 s on 16 vCPUs (Intel Xeon).", "melt, quench and vibrations of the glass with PET-MAD, 6 runs (105 atoms): 2,636 to 2,889 s each on 4 vCPUs (AMD EPYC).", "r²SCAN relaxation of the glass in our DFT code, 6 runs (105 atoms): 192 to 932 s each on 16 vCPUs (AMD EPYC, Intel Xeon).", "levels of the glass in our DFT code, once with HSE06 and twice with dielectric-dependent PBE0, 6 runs (105 atoms): 303 to 545 s each on 16 vCPUs (AMD EPYC, Intel Xeon).", "melt and quench of the insulator on the channel with PET-MAD, 10 runs (222 atoms): 634 to 1,440 s each on 16 vCPUs (AMD EPYC, Intel Xeon).", "r²SCAN relaxation of the stack in our DFT code, 10 runs (222 atoms): 136 to 588 s each on 16 vCPUs (AMD EPYC, Intel Xeon)."]}